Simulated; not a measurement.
{"formula": "Ta2NbFe9", "space_group": "R-3m", "property": "magnetic ground state among collinear orders", "method": {"name": "r²SCAN", "program": "dft", "known_error": "On metals of V to Ni other than oxides and halides in our tests, it told rightly whether a magnet has a net moment or is an antiferromagnet in 82 of 96, made strong magnets' net moments 14% too large on average, and gave moments to 13 of 22 that have no magnetic order. Its competing phases and elements may have used any of our builds. Put on one zero, their energies agreed within 0.13 meV per atom in nine of ten, but about one magnetic run in fifty ended in another state."}, "notes": ["The moments are spins alone, and a site's is that within a sphere whose radius is about 0.4 of its atom's shortest bond.", "A label such as Fe1 counts that element's sites, in the structure's order.", "The values with spin–orbit coupling rest on a further run, with no atom moved and the spins started along c. All the others leave it out.", "Moments that are too large can reverse the polarisation's sign, as they do in iron.", "r²SCAN puts the magnetic metals Cr, Fe and Co too low in energy beside many of their compounds, so one that has been made can seem unstable, most of all where that element is among its competing phases.", "In our tests r²SCAN made most magnetic metals' net moments too large, a few by over half. A weak moment can be several times too large, and even a large one may not be real."], "caution": "Some of these results are doubtful; see the notes after them.", "values": {"magnetic_order": "ferrimagnetic", "kind_of_order_is_decided_in_this_method": true, "net_moment_μB_per_formula_unit": 17.69, "magnetisation_T": 1.31, "site_moments_μB": {"Ta": -0.52, "Nb": -0.76, "Fe1": 2.32, "Fe2": 2.54, "Fe3": 2.32}, "spin_polarisation_at_fermi_level_percent": -25, "with_spin_orbit": {"sizes_of_spin_moments_μB": {"Ta": 0.51, "Nb": 0.76, "Fe": {"from": 2.32, "to": 2.55}}, "net_spin_moment_μB_per_formula_unit": 17.74}, "without_it_on_the_same_k_points": {"sizes_of_spin_moments_μB": {"Ta": 0.52, "Nb": 0.77, "Fe": {"from": 2.32, "to": 2.55}}, "net_spin_moment_μB_per_formula_unit": 17.69}, "list_of_orders": [{"order": "parallel spins on Fe1, Fe2 and Fe3 with Ta and Nb opposed", "energy_meV_per_magnetic_atom": 0}, {"order": "spins opposed in half of the Fe1–Fe3 pairs at 2.38 Å, none of the Fe2–Fe3 pairs at 2.43 Å, none at 2.47 Å and half of the Fe1–Fe2 pairs at 3.95 Å", "energy_meV_per_magnetic_atom": 31}, {"order": "spins opposed in none of the Fe1–Fe3 pairs at 2.38 Å, none of the Fe2–Fe3 pairs at 2.43 Å, all at 2.47 Å and all of the Fe1–Fe2 pairs at 3.95 Å", "energy_meV_per_magnetic_atom": 79}]}, "structure": {"cell": {"a": 4.806, "c": 23.65}, "sites": [["Ta", "6c", 0, 0, 0.142], ["Nb", "3a", 0, 0, 0], ["Fe", "3b", 0, 0, 0.5], ["Fe", "6c", 0, 0, 0.3329], ["Fe", "18h", 0.1649, 0.8351, 0.248]], "relaxed_in": "r²SCAN", "starting_structure": "a calculated one from the Alexandria database"}, "ground_state": {"method": "r²SCAN", "program": "dft", "energy_above_hull_meV_per_atom": 85}, "notes_on_the_results": {"notes": ["By their coarse meshes of k-points, the list's energies can be several meV off.", "The polarisation is averaged over about 0.1 eV, and is negative since it favours the minority spin.", "This is the lowest state found from 22 collinear starts. The list's distances and energies, per Fe, are from rougher runs with fewer k-points, on the structure relaxed from parallel spins. With the two compared states relaxed and with the full k-points, the best other state whose large spins aren't parallel lies 28 meV per Fe higher. The list leaves out further states, from +88 up."]}}